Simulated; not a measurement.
{"formula": "Ba2Co5Ge4", "space_group": "C2/m", "property": "magnetic moments under pressure", "method": {"name": "r²SCAN, from cells of slightly less and more volume with the shape and atoms relaxed, at 0 K", "program": "dft", "known_error": "In our tests of r²SCAN on three strongly magnetic metals, the net moment's fall with pressure was within 12% of the measured one in two of them, but three times too small in YFe₂, and in 29 crystals whose d ln m/d ln V was 1 or more, another meta-GGA found no magnetic order in half, and typically differed by a factor of two in the rest."}, "notes": ["The remaining notes are on the crystal's structure and ground state.", "r²SCAN puts the magnetic metals Cr, Fe and Co too low in energy beside many of their compounds, so one that has been made can seem unstable, most of all where that element is among its competing phases.", "r²SCAN can give a metal moments that are too large, or that the real one lacks, and can choose the wrong order."], "caution": "The crystal's structure or ground state is in some doubt; see the notes after the results.", "values": {"log_moment_slope_with_log_volume": 1.7, "hydrostatic_bulk_modulus_GPa": 63.9}, "structure": {"cell": {"a": 12.554, "b": 4.049, "c": 9.516, "beta": 117.92}, "sites": [["Ba", "4i", 0.3268, 0, 0.36], ["Co", "2a", 0, 0, 0], ["Co", "4i", 0.1597, 0, 0.9306], ["Co", "4i", 0.4781, 0, 0.8251], ["Ge", "4i", 0.0319, 0, 0.3014], ["Ge", "4i", 0.3447, 0, 0.934]], "relaxed_in": "r²SCAN", "starting_structure": "a guess, made by putting other elements into another crystal's structure, and relaxing or resizing it with learned potentials"}, "ground_state": {"method": "r²SCAN", "program": "dft", "energy_above_hull_meV_per_atom": 76, "magnetic_order": "antiferromagnetic"}, "notes_on_the_results": {"notes": ["With 2% less and more volume (steps of 0.02 in ln V), and the shape and atoms relaxed, in the same magnetic order, the pressure changes by +1.34 and −1.22 GPa, which is a bulk modulus of 63.9 GPa. Each 1% of volume changes a by 0.30%, b by 0.29% and c by 0.39%, and the angles too.", "The integral of the spin density's size, which is 0.73 μB per atom, changes by −3.66% when squeezed and by +3.15% when stretched, so d ln m/d ln V is 1.70.", "The remaining notes are on the crystal's structure and ground state.", "In its magnetic order, a distortion strains the crystal by up to 1.0% and shifts atoms by up to 0.03 Å, which is averaged out in the structure that is given."]}, "run_times": {"this_property": ["r²SCAN relaxation in a fixed cell, 9 runs (22 atoms, 240 k-points, spin-polarised): from 2.6 min (5 steps) to 7.7 min (3 steps) on 16 vCPUs, summing to 47 min."]}}